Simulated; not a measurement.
{"formula": "Ba2Ac2Mn4O11", "space_group": "Cmmm", "property": "magnetic ground state among collinear orders", "method": {"name": "r²SCAN+U (U = 1.7 eV on Mn)", "program": "dft", "known_error": "On oxides and halides with a U in our tests, it told rightly whether a magnet has a net moment or is an antiferromagnet in 158 of 184, missed measured ordered moments by 0.3 μB on average, and gave an order to 10 of 11 that really have none."}, "notes": ["The moments are spins alone, and a site's is that within a sphere whose radius is about 0.4 of its atom's shortest bond.", "A label such as Mn1 counts that element's sites, in the structure's order.", "The values with spin–orbit coupling rest on a further run, with no atom moved and the spins started along c. All the others leave it out.", "In our tests on oxides, the gap in r²SCAN with a U missed measured ones by 0.5 eV on average, and was about as often too wide as too narrow."], "caution": "Some of these results are doubtful; see the notes after them.", "structure": {"cell": {"a": 8.29, "b": 15.704, "c": 3.909}, "sites": [["Ba", "4e", 0.25, 0.25, 0], ["Mn", "4j", 0, 0.1241, 0.5], ["Mn", "4j", 0, 0.3738, 0.5], ["Ac", "4g", 0.2645, 0, 0], ["O", "2c", 0.5, 0, 0.5], ["O", "4i", 0, 0.0985, 0], ["O", "4i", 0, 0.3803, 0], ["O", "4j", 0, 0.2539, 0.5], ["O", "8q", 0.2289, 0.1114, 0.5]], "relaxed_in": "r²SCAN+U (U = 1.7 eV on Mn)", "starting_structure": "a guess, made by putting other elements into another crystal's structure, and relaxing or resizing it with learned potentials"}, "values": {"magnetic_order": "antiferromagnetic", "kind_of_order_is_decided_in_this_method": true, "net_moment_μB_per_formula_unit": 0.0, "site_moments_μB": {"Mn1": [3.29, -3.29], "Mn2": [3.33, -3.33], "O4": [0.05, -0.05], "O5": [0.04, -0.04]}, "with_spin_orbit": {"sizes_of_spin_moments_μB": {"Mn": 3.31}}, "without_it_on_the_same_k_points": {"sizes_of_spin_moments_μB": {"Mn": 3.31}}, "list_of_orders": [{"order": "the ground state's order (spins opposed in none of the Mn1–Mn1 pairs at 3.91 Å, none of the Mn2–Mn2 pairs at 3.91 Å, all of the Mn1–Mn1 pairs at 3.92 Å, all of the Mn2–Mn2 pairs at 3.98 Å and none of the Mn1–Mn2 pairs at 4.14 Å)", "energy_meV_per_magnetic_atom": -5.5}, {"order": "parallel spins", "energy_meV_per_magnetic_atom": 0}, {"order": "spins opposed in all of the Mn1–Mn1 pairs at 3.91 Å, all of the Mn2–Mn2 pairs at 3.91 Å, all of the Mn1–Mn1 pairs at 3.92 Å, all of the Mn2–Mn2 pairs at 3.98 Å and none of the Mn1–Mn2 pairs at 4.14 Å", "energy_meV_per_magnetic_atom": 6.3}, {"order": "spins opposed in all of the Mn1–Mn1 pairs at 3.91 Å, all of the Mn2–Mn2 pairs at 3.91 Å, all of the Mn1–Mn1 pairs at 3.92 Å, all of the Mn2–Mn2 pairs at 3.98 Å and all of the Mn1–Mn2 pairs at 4.14 Å", "energy_meV_per_magnetic_atom": 81}]}, "ground_state": {"method": "r²SCAN+U", "program": "dft", "energy_above_hull_meV_per_atom": 0}, "notes_on_the_results": {"notes": ["By their coarse meshes of k-points, the list's energies can be several meV off.", "Spins are opposed in 1/3 of the Mn1–Mn1 pairs at 3.91 Å and in none of the Mn2–Mn2 pairs at 3.91 Å. The spins form (010) layers 3.9 Å apart, two up and two down. The pairs that O bridges at over 140° are Mn–O–Mn at 3.91 Å (157 to 180°) and 4.15 Å (168°), all parallel; and Mn–O–Mn at 3.96 Å (180°), all opposed.", "This is the lowest state found from 27 collinear starts. The list's distances and energies, per Mn, are from rougher runs with fewer k-points, on the structure relaxed from parallel spins. With the two compared states relaxed and with the full k-points, this state lies 6.1 meV per Mn below parallel spins. The list leaves out further states, from +7.3 up.", "The electrons with a U may settle in several states, and this is the lowest that a search found in this cell."]}}